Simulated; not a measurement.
{"material": "ZrO2 with Mg on 3.12% of the cation sites and Nb on 6.25% of the cation sites, stress-free", "series": ["Fluorite oxides with 1 Mg on cation sites and 2 Nb on cation sites, in a cell of 32 formula units, stress-free: the host changes", "ZrO2 with 1 X on cation sites and 2 Nb on cation sites, in a cell of 32 formula units, stress-free: the element X changes", "ZrO2 with n Mg on cation sites and 2n Nb on cation sites, in a cell of 32 formula units, stress-free: the number n changes"], "method": "Plane-wave PAW DFT in our DFT code, with static nuclei, in a neutral periodic cell of 32 formula units, Zr29Nb2MgO64. Structures were searched with the learned potential PET-MAD, which also proposed the steps, and relaxed on r²SCAN+rVV10's forces at the k-point (¼, ¼, ¼). Values in r²SCAN, PBEsol and LDA are each relaxed again in that functional, on its own lattice, and HSE06's are single points on the r²SCAN+rVV10 structures. Energies, gaps and charges are taken on four k-points that include Γ, after a search for lower electronic states, which also tries spin in the main method, and in the others if the gap is narrow. A gap is between the last filled and the first empty level there, a defect's included. The smooth cutoff is centred at 570 eV, or 510 eV in HSE06. The cell's edges are free and its angles held, but for the monoclinic phase's own. The polar phase's long axis is a, its polar and spacer layers alternate along b, and its polar axis is c. Space groups are those of the pure oxides. Each phase was tested for a plateau by relaxing its atoms further, towards 0.001 eV/Å, and then its cell if they moved, and any fall of over 0.5 meV per formula unit was kept. The cations are in one fixed quasi-random arrangement. Coordinations are Hoppe's effective ones, with their weighted bond lengths. The search for the tetragonal phase leans against forms in which Hf and Zr lose their eighth bond, and of two searches for a sevenfold phase, one that keeps it whole is preferred to one that half collapses. Two cells' levels are lined up by the mean electrostatic potential at their O atoms. There is no vibrational, surface or interface energy.", "known_errors": ["The checks against measurements give mean differences, for r²SCAN+rVV10 unless another method is named. Our marks were set beforehand. A value's is in brackets, and changes between compositions or stresses have to be within 50% of their size, with 80% going the right way.", "The polar phase's lattice constants, against measured ones of HfO2 with Ce, Y or Zr and of ZrO2: 0.6% off on 16 values (mark 1%). This met our marks.", "The HSE06 gap, against a film of Hf0.5Zr0.5O2: 6% too high on 1 value (mark 10%). This met our marks.", "The tetragonal phase's energy over the monoclinic's at 0 K, against the heats of that change in hot HfO2 and ZrO2: 28% too high on 2 values (mark 30%); the change is 98% off. This missed our marks.", "Whether the dopants with which one lab found a high remanent polarisation (Y, La, Sr, Ba, Nd, Sm and Er) favour polar over monoclinic HfO2, at 6.25%, more than those with a low one (Al, Ga, In, Mg, Co and Ni): 42 of 42 pairs go the right way. This met our marks. The order within either group wasn't tested.", "Which way HfO2's phases move with more Y, Sr, Ba, Mg or Ce, against experiment: 5 of 6 go the right way. This met our marks. The wrong one is Mg's.", "Other dopants weren't checked, nor the effects of vacancies or strain.", "VASP's r²SCAN+rVV10 differs by 6% on 23 energies (of 36 meV per formula unit on average).", "In undoped crystals, on 33 energies (of 47 meV per formula unit on average), the differences from the RPA are 6% for r²SCAN+rVV10, 33% for r²SCAN, 13% for PBEsol, 35% for LDA and 50% for HSE06.", "A doped cell's stress-free phases are searched twice, the second time harder. So a lower form may remain.", "Another quasi-random arrangement of the dopants changed 84 energies between phases by 24% on average, and 28 meV per formula unit at most."], "energy_over_the_polar_phase_meV_per_formula_unit": {"monoclinic (P2₁/c)": {"r²SCAN+rVV10": -32.7, "r²SCAN": -48.2, "PBEsol": -50.7, "LDA": -37.9, "HSE06": -59.6, "methods_agree_on_the_sign": "yes"}, "antipolar orthorhombic (Pbca)": {"r²SCAN+rVV10": -12.8, "r²SCAN": -8.5, "PBEsol": -10.5, "LDA": -12.8, "HSE06": -5.8, "methods_agree_on_the_sign": "yes"}, "tetragonal (P4₂/nmc)": {"r²SCAN+rVV10": 19.2, "r²SCAN": 21.4, "PBEsol": 20.1, "LDA": 7.1, "HSE06": 21.9, "methods_agree_on_the_sign": "yes"}}, "lowest_of_these": {"r²SCAN+rVV10": "monoclinic", "r²SCAN": "monoclinic", "PBEsol": "monoclinic", "LDA": "monoclinic", "HSE06": "monoclinic"}, "r²SCAN+rVV10_over_the_polar_phase_in_two_other_quasi_random_arrangements_searched_once_meV_per_formula_unit": [{"monoclinic": -33.8, "antipolar": -12.0, "tetragonal": 17.9}, {"monoclinic": -35.7, "antipolar": -11.2, "tetragonal": 18.8}], "changes": {"from": "ZrO2, stress-free", "the monoclinic (P2₁/c) phase's energy over the polar phase's, in meV per formula unit": {"r²SCAN+rVV10": 1.5, "r²SCAN": 2.2, "PBEsol": 2.0, "LDA": 1.6, "HSE06": 3.1, "methods_agree_on_the_sign": "too close to tell"}, "the antipolar orthorhombic (Pbca) phase's energy over the polar phase's, in meV per formula unit": {"r²SCAN+rVV10": 1.0, "r²SCAN": 1.5, "PBEsol": 0.7, "LDA": 0.4, "HSE06": 1.6, "methods_agree_on_the_sign": "too close to tell"}, "the tetragonal (P4₂/nmc) phase's energy over the polar phase's, in meV per formula unit": {"r²SCAN+rVV10": -7.6, "r²SCAN": -9.0, "PBEsol": -5.9, "LDA": -3.0, "HSE06": -9.8, "methods_agree_on_the_sign": "yes"}, "the polar phase's gap, in eV": {"r²SCAN+rVV10": -0.85, "r²SCAN": -0.83, "PBEsol": -0.74, "LDA": -0.76, "HSE06": -0.88, "methods_agree_on_the_sign": "yes"}, "the polar phase's last filled and first empty levels, in eV": {"HSE06": [0.09, -0.79]}}, "phases": {"polar orthorhombic (Pca2₁)": {"search": "PET-MAD relaxed 51 starts, of which 51 kept this phase, and r²SCAN+rVV10 refined 2.", "r²SCAN+rVV10": {"a_b_c_A": [5.262, 5.044, 5.072], "volume_per_cation_site_A3": 33.65, "by_element": {"Nb": {"coordination": 6.5, "bond_A": 2.044, "bader_charge_e": 2.88}, "Zr": {"coordination": 6.7, "bond_A": 2.143, "bader_charge_e": 2.69}, "Mg": {"coordination": 6.3, "bond_A": 2.163, "bader_charge_e": 1.78}, "O": {"coordination": 3.4, "bond_A": 2.135, "bader_charge_e": -1.34}}, "mean_anion_shifts_from_fluorite_A": {"tetragonal_along_a": 0.359, "polar_along_c": 0.284, "antipolar_along_c": 0.282}, "rms_shift_from_the_pure_phase_A": 0.06}, "r²SCAN": {"a_b_c_A": [5.279, 5.055, 5.087]}, "PBEsol": {"a_b_c_A": [5.248, 5.035, 5.06]}, "LDA": {"a_b_c_A": [5.203, 4.999, 5.02]}, "gap_eV": {"r²SCAN+rVV10": 3.55, "r²SCAN": 3.57, "PBEsol": 3.13, "LDA": 3.14, "HSE06": 4.64}}, "monoclinic (P2₁/c)": {"search": "PET-MAD relaxed 51 starts, of which 51 kept this phase, and r²SCAN+rVV10 refined 2.", "r²SCAN+rVV10": {"a_b_c_A": [5.279, 5.11, 5.216], "angles_deg": [90.0, 90.0, 99.1], "volume_per_cation_site_A3": 34.74, "by_element": {"Nb": {"coordination": 6.6, "bond_A": 2.046, "bader_charge_e": 2.88}, "Zr": {"coordination": 6.7, "bond_A": 2.139, "bader_charge_e": 2.68}, "Mg": {"coordination": 6.3, "bond_A": 2.163, "bader_charge_e": 1.78}, "O": {"coordination": 3.4, "bond_A": 2.133, "bader_charge_e": -1.33}}}, "r²SCAN": {"a_b_c_A": [5.323, 5.137, 5.207], "angles_deg": [90.0, 90.0, 99.3]}, "PBEsol": {"a_b_c_A": [5.286, 5.112, 5.195], "angles_deg": [90.0, 90.0, 99.6]}, "LDA": {"a_b_c_A": [5.231, 5.068, 5.165], "angles_deg": [90.0, 90.0, 99.5]}, "gap_eV": {"r²SCAN+rVV10": 3.51, "r²SCAN": 3.47, "PBEsol": 3.05, "LDA": 3.09, "HSE06": 4.57}, "last_filled_and_first_empty_levels'_shifts_from_the_polar_phase_eV": {"HSE06": [-0.02, -0.09]}}, "antipolar orthorhombic (Pbca)": {"search": "PET-MAD relaxed 51 starts, of which 51 kept this phase, and r²SCAN+rVV10 refined 2.", "r²SCAN+rVV10": {"a_b_c_A": [5.246, 5.016, 5.072], "volume_per_cation_site_A3": 33.37, "by_element": {"Nb": {"coordination": 6.6, "bond_A": 2.049, "bader_charge_e": 2.88}, "Zr": {"coordination": 6.8, "bond_A": 2.147, "bader_charge_e": 2.69}, "Mg": {"coordination": 6.6, "bond_A": 2.181, "bader_charge_e": 1.78}, "O": {"coordination": 3.4, "bond_A": 2.138, "bader_charge_e": -1.34}}}, "r²SCAN": {"a_b_c_A": [5.255, 5.029, 5.087]}, "PBEsol": {"a_b_c_A": [5.235, 5.007, 5.061]}, "LDA": {"a_b_c_A": [5.197, 4.971, 5.02]}, "gap_eV": {"r²SCAN+rVV10": 3.59, "r²SCAN": 3.57, "PBEsol": 3.16, "LDA": 3.19, "HSE06": 4.67}, "last_filled_and_first_empty_levels'_shifts_from_the_polar_phase_eV": {"HSE06": [-0.08, -0.05]}}, "tetragonal (P4₂/nmc)": {"search": "PET-MAD relaxed 51 starts, of which 51 kept this phase, and r²SCAN+rVV10 refined 2.", "r²SCAN+rVV10": {"a_b_c_A": [5.201, 5.072, 5.072], "volume_per_cation_site_A3": 33.45, "by_element": {"Nb": {"coordination": 4.3, "bond_A": 1.925, "bader_charge_e": 2.84}, "Zr": {"coordination": 6.7, "bond_A": 2.153, "bader_charge_e": 2.7}, "Mg": {"coordination": 5.5, "bond_A": 2.115, "bader_charge_e": 1.77}, "O": {"coordination": 3.2, "bond_A": 2.135, "bader_charge_e": -1.34}}, "rms_shift_from_the_pure_phase_A": 0.1, "share_of_Hf_and_Zr_with_eight_bonds_of_those_that_vacancies_allow": 1}, "r²SCAN": {"a_b_c_A": [5.228, 5.082, 5.082]}, "PBEsol": {"a_b_c_A": [5.177, 5.061, 5.061]}, "LDA": {"a_b_c_A": [5.102, 5.025, 5.027]}, "gap_eV": {"r²SCAN+rVV10": 3.87, "r²SCAN": 3.87, "PBEsol": 3.45, "LDA": 3.44, "HSE06": 4.97}, "last_filled_and_first_empty_levels'_shifts_from_the_polar_phase_eV": {"HSE06": [-0.19, 0.14]}}, "non-polar orthorhombic (Pbcn)": {"search": "PET-MAD relaxed 51 starts, of which 50 kept this phase, and r²SCAN+rVV10 refined 2.", "not_found": "In r²SCAN+rVV10 it relaxed to a structure nearer to the tetragonal phase. It ended 0.10 Å rms from the pure tetragonal phase, with 0 atoms over 0.7 Å from its sites, and 4% of the way to the monoclinic phase. That end lies at +19.2 meV per formula unit from the polar phase."}}, "r²SCAN+rVV10_structure_of_the_polar_phase": {"cell_A": [[10.523, 0.0, 0.0], [0.0, 10.087, 0.0], [0.0, 0.0, 10.143]], "fractional_positions": {"Nb": "0.0170 0.0082 0.0003; 0.5142 0.5112 0.4949", "Zr": "0.0154 0.0083 0.5008; 0.9877 0.2438 0.2486; 0.9828 0.2432 0.7515; 0.0192 0.5091 0.0038; 0.0186 0.5087 0.4961; 0.9886 0.7385 0.2480; 0.9864 0.7392 0.7469; 0.2358 0.0096 0.2514; 0.2358 0.0060 0.7531; 0.2675 0.2489 0.0085; 0.2623 0.2433 0.5034; 0.2330 0.5076 0.7480; 0.2640 0.7364 0.0039; 0.2658 0.7370 0.4928; 0.5141 0.0085 0.9990; 0.5142 0.0100 0.4993; 0.4834 0.2440 0.2473; 0.4836 0.2433 0.7499; 0.5138 0.5106 0.0007; 0.4828 0.7400 0.2486; 0.4828 0.7418 0.7486; 0.7346 0.0074 0.2495; 0.7336 0.0086 0.7491; 0.7650 0.2424 0.9982; 0.7649 0.2409 0.4988; 0.7367 0.5068 0.2494; 0.7341 0.5102 0.7489; 0.7635 0.7421 0.0023; 0.7672 0.7423 0.4995", "Mg": "0.2317 0.5020 0.2589", "O": "0.1347 0.1407 0.1246; 0.1152 0.1446 0.3771; 0.1345 0.1442 0.6299; 0.1070 0.1366 0.8810; 0.0675 0.4062 0.1759; 0.1827 0.4082 0.4395; 0.0629 0.4112 0.6815; 0.1820 0.4078 0.9250; 0.1287 0.6491 0.1229; 0.1183 0.6453 0.3751; 0.1344 0.6449 0.6243; 0.1162 0.6454 0.8739; 0.0627 0.9147 0.1741; 0.1828 0.9097 0.4290; 0.0659 0.9104 0.6827; 0.1802 0.9133 0.9385; 0.3858 0.1037 0.1274; 0.3662 0.1125 0.3771; 0.3842 0.1040 0.6281; 0.3625 0.1102 0.8780; 0.3210 0.3401 0.1810; 0.4397 0.3489 0.4391; 0.3148 0.3380 0.6841; 0.4357 0.3414 0.9304; 0.3891 0.6141 0.1199; 0.3748 0.5987 0.3765; 0.3879 0.6016 0.6195; 0.3646 0.6053 0.8718; 0.3143 0.8406 0.1833; 0.4315 0.8416 0.4286; 0.3141 0.8370 0.6791; 0.4296 0.8435 0.9259; 0.6353 0.1438 0.1250; 0.6160 0.1462 0.3758; 0.6328 0.1448 0.6251; 0.6156 0.1438 0.8746; 0.5692 0.4110 0.1803; 0.6795 0.4153 0.4360; 0.5616 0.4146 0.6731; 0.6834 0.4104 0.9271; 0.6370 0.6441 0.1271; 0.6134 0.6400 0.3777; 0.6316 0.6430 0.6218; 0.6145 0.6455 0.8751; 0.5668 0.9084 0.1780; 0.6820 0.9089 0.4291; 0.5666 0.9094 0.6791; 0.6839 0.9095 0.9296; 0.8905 0.1027 0.1203; 0.8654 0.1048 0.3743; 0.8826 0.1072 0.6252; 0.8669 0.1025 0.8775; 0.8147 0.3358 0.1814; 0.9296 0.3419 0.4282; 0.8128 0.3390 0.6822; 0.9314 0.3414 0.9298; 0.8828 0.6037 0.1256; 0.8665 0.6076 0.3742; 0.8838 0.6051 0.6244; 0.8655 0.6136 0.8752; 0.8169 0.8389 0.1821; 0.9345 0.8404 0.4319; 0.8167 0.8393 0.6815; 0.9379 0.8516 0.9357"}}, "run_times": ["one phase's search with PET-MAD, and its r²SCAN+rVV10 relaxations in our DFT code, 20 runs (96 atoms): 111 to 440 s each on 8 vCPUs (AMD EPYC, AMD EPYC 9755, Intel Xeon).", "tighter r²SCAN+rVV10 relaxations of the phases in our DFT code, 12 runs (96 atoms): 42 to 80 s each on 8 vCPUs (AMD EPYC 9755).", "r²SCAN+rVV10 single points in our DFT code, with a search for lower electronic states and Bader charges (96 atoms): 1,719 s on 8 vCPUs (AMD EPYC 9755).", "the phases, bands and saddle relaxed again in r²SCAN, in our DFT code, with steps from PET-MAD (96 atoms): 1,363 s on 8 vCPUs (AMD EPYC 9755).", "tighter r²SCAN relaxations of the phases in our DFT code (96 atoms): 194 s on 8 vCPUs (AMD EPYC 9755).", "r²SCAN single points in our DFT code, with a search for lower electronic states (96 atoms): 758 s on 8 vCPUs (AMD EPYC 9755).", "the phases, bands and saddle relaxed again in PBEsol, in our DFT code, with steps from PET-MAD (96 atoms): 996 s on 8 vCPUs (AMD EPYC 9755).", "tighter PBEsol relaxations of the phases in our DFT code (96 atoms): 192 s on 8 vCPUs (AMD EPYC 9755).", "PBEsol single points in our DFT code, with a search for lower electronic states (96 atoms): 156 s on 8 vCPUs (AMD EPYC 9755).", "the phases, bands and saddle relaxed again in LDA, in our DFT code, with steps from PET-MAD (96 atoms): 1,841 s on 8 vCPUs (AMD EPYC 9755).", "tighter LDA relaxations of the phases in our DFT code (96 atoms): 143 s on 8 vCPUs (AMD EPYC 9755).", "LDA single points in our DFT code, with a search for lower electronic states (96 atoms): 125 s on 8 vCPUs (AMD EPYC 9755).", "HSE06 single points in our DFT code, with a search for lower electronic states, 2 runs (96 atoms): 55 to 62 s each on one H100.", "r²SCAN+rVV10 single points in our DFT code, with a search for lower electronic states, 3 runs (96 atoms): 167 to 193 s each on 8 vCPUs (AMD EPYC 9755)."]}